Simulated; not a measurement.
{"formula": "KVS3", "space_group": "P2_1/m", "property": "relaxed structure and formation energy", "method": {"name": "r²SCAN+rVV10", "program": "dft"}, "notes": ["DFT took every step of the relaxation. No distortion of lower symmetry was looked for, except any that an order of spins or orbitals brings, so the crystal may be unstable against one.", "The hull is built from a list of measured and predicted phases of these elements, in the same method. Most of those were relaxed by a learned potential and then loosely by DFT, which in a few left the potential's cell as it was.", "In our tests the cohesive energies of 22 transition metals missed by 0.4 eV per atom on average, and a compound carries its elements' errors in proportion.", "A label such as S1 counts that element's sites, in the structure's order.", "The formation energy is relative to bcc K, bcc V and orthorhombic S₈.", "Our list of phases has no other structure of this formula, so none was compared."], "caution": "Some of these results are doubtful; see the notes after them.", "structure": {"cell": {"a": 6.19, "b": 6.184, "c": 6.651, "beta": 109.68}, "sites": [["K", "2e", 0.2063, 0.25, 0.3167], ["V", "2e", 0.5731, 0.25, 0.9484], ["S", "2e", 0.8462, 0.25, 0.8349], ["S", "4f", 0.3319, 0.509, 0.7614]], "relaxed_in": "r²SCAN+rVV10", "before_relaxation": {"source": "a calculated one from the Alexandria database", "space_group": "P2_1/m", "cell": {"a": 6.575, "b": 5.876, "c": 7.17, "beta": 109.99}, "sites": [["K", "2e", 0.2045, 0.25, 0.3217], ["V", "2e", 0.5773, 0.25, 0.9671], ["S", "2e", 0.8481, 0.25, 0.876], ["S", "4f", 0.3386, 0.5041, 0.7628]]}}, "values": {"formation_energy_eV_per_atom": -1.106, "energy_above_hull_meV_per_atom": 66, "cohesive_energy_eV_per_atom": 4.12, "band_gap_eV": 0.0, "states_at_fermi_level_per_eV_per_atom": 0.06, "unenhanced_sommerfeld_coefficient_mJ_per_K2_per_mol_of_atoms": 0.14, "density_g_per_cm3": 2.58, "volume_Å3_per_atom": 23.97, "magnetic_order": "none", "dimensions_of_bonding": 3, "is_polar": false, "nearest_neighbours_Å": {"V–S": 2.07, "K–S": 3.22}, "neighbours": {"K": "9 S at 3.22 to 3.52 Å", "V": "5 S (1 at 2.07, 2 at 2.26 and 2 at 2.35 Å) [VS₅ square pyramid]", "S1": "1 V at 2.07 Å and 3 K at 3.23 Å", "S2": "2 V at 2.26 and 2.35 Å (94° apart) and 3 K (1 at 3.22, 1 at 3.41 and 1 at 3.52 Å)"}, "shortest_distances_of_other_pairs_Å": {"V–V": 3.36, "K–V": 3.86}, "lowest_mixture_of_other_formulas": [{"formula": "K3VS4", "space_group": "Pnma", "share_of_atoms": 0.533, "formation_energy_eV_per_atom": -1.392, "structure_is_from": "the Materials Project"}, {"formula": "VS4", "space_group": "C2/c", "share_of_atoms": 0.25, "formation_energy_eV_per_atom": -0.661, "structure_is_from": "the Materials Project"}, {"formula": "V5S8", "space_group": "C2/m", "share_of_atoms": 0.217, "formation_energy_eV_per_atom": -1.218, "structure_is_from": "the Materials Project"}], "energy_above_that_mixture_meV_per_atom": 66}, "notes_on_the_results": {"notes": ["The states at the Fermi level are averaged over about 0.1 eV. Its bands overlap so little that this average may be what gives it most of them, so they and the Sommerfeld coefficient are only rough.", "Through its 5 S, V shares edges with 2 V. That count leaves out K.", "Started from a learned potential's guess instead, DFT relaxes the crystal into another form, which isn't clearly lower.", "No lower state came from starting with parallel or opposed spins.", "Any gap is under 0.05 eV, as the valence and conduction bands touch or nearly do. They are at most 0.04 eV apart.", "Its bands, in r²SCAN+rVV10, touch or overlap only slightly, and that functional can close a real gap."], "on_the_method": {"known_error": "On compounds with a large volume per atom in our tests, it missed measured formation enthalpies by 0.06 eV per atom and volumes by 1.7% on average. Its competing phases and elements may have used any of our builds. Put on one zero, their energies agreed within 0.13 meV per atom in nine of ten, but about one magnetic run in fifty ended in another state."}}, "run_times": {"relaxation_and_ground_state": ["The learned potential PET-OMat, first guess at the structure, which DFT may not use (10 atoms): 17 s on 4 vCPUs (AMD EPYC).", "r²SCAN+rVV10 single point, 10 runs (10 atoms): from 6 s (150 k-points, light settings) to 18 s (36 k-points, spin-polarised) on 4 vCPUs (AMD EPYC), summing to 79 s.", "r²SCAN+rVV10 single point, 16 runs: from 6 s (10 atoms, 150 k-points, spin-polarised, light settings) to 20 s (20 atoms, 72 k-points, spin-polarised, light settings) on 16 vCPUs, summing to 3.6 min.", "r²SCAN+rVV10 relaxation, 5 runs (10 atoms): from 10 s (72 k-points, 2 steps) to 16 s (162 k-points, 4 steps) on 16 vCPUs, summing to 64 s.", "r²SCAN+rVV10 single point with band energies, 2 runs (10 atoms, 192 k-points): 16 s (bands at 15 k-points) and 19 s (bands at 289 k-points) on 16 vCPUs (Intel Xeon).", "Together these used 90 vCPU-minutes."]}}